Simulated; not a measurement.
{"material": "amorphous Tm₀.₇Sc₀.₃O₀.₉₁N₀.₃₉ on GaN", "family": "amorphous insulators on GaN and silicon carbide", "design": {"channel": "GaN", "host": "Tm", "guest": "Sc", "share": 0.3, "nitrogen": 0.3}, "what": "one cell of amorphous Tm₀.₇Sc₀.₃O₀.₉₁N₀.₃₉", "formula": "Sc14Tm32N18O42", "method": "Quenched from the melt with the learned potential PET-MAD, which also gave the vibrations, and relaxed with its cell in r²SCAN (our DFT code). The gap with vibrations is from one snapshot, so its difference from the gap at rest is noisy. A gap is at Γ. It passes over one filled level for every 20 anions, and up to as many empty ones that are spread over fewer than ten atoms. The optical permittivity is from r²SCAN in VASP.", "check_against_measurements": {"summary": "Barriers for holes were compared with 18 photoemission values from three groups, mostly of simple oxides on GaN. A change of insulator within one group's values was 0.63 eV off, against 1.03 eV for predicting no change, but among the metal oxides alone it was hardly better than predicting no change. Barriers for electrons failed the same check (1.6 eV off, no better than no change), and oxynitrides, the interface's own dipole and the other properties are unchecked.", "properties": {"barrier for holes": {"bar": "missed, with an error in a change of 0.63 eV, where 0.5 was allowed and predicting no change gives 1.03", "least_change_taken_as_resolved": "0.65 eV"}}, "failed": {"barrier for electrons": "an error in a change of 1.63 eV, against a bar of 0.50 and 1.60 for predicting no change"}}, "known_limit": "Against 12 measured cases on GaN and SiC, ten of this method's conduction edges were within about 0.8 eV, as often high as low. MgO's was about 3 eV too low, and that of an oxide of Al and Ti 1.5 eV too high. So a change in the barrier for electrons between insulators was no better than predicting none. Where our DFT code holds a lanthanide's 4f shell in the core, it uses pslibrary's PAW files with an added f projector. That projector was set by agreement with VASP, so a repeat in VASP isn't wholly independent.", "caveats": ["The learned potential treated Tm as Lu. DFT has Tm with its 4f shell in the core, so the edges leave out any 4f levels.", "By our own rule, a cell is partly crystallised if its cations' strongest Bragg peak is over half a perfect crystal's. Glassy ones have 0.15 to 0.4 of it, and some lie between.", "The hybrid's gaps of these glasses can miss those of real films by about 2 eV either way. Silica's is 9.9 eV against a measured 8.9 (Afanas'ev and Stesmans, 2000), and MgO's barriers on GaN are 2.3 eV for holes and 0.1 for electrons, against a measured 1.2 and 2.8 (Supardan and colleagues, 2019)."], "quench_ps": 14.1, "partly_crystallised": false, "density_g_cm3": 7.736, "optical_permittivity_zz": 4.755, "gap_ev": {"r2scan": 2.721, "hse06": 3.454, "dielectric_dependent_pbe0": 3.878, "dielectric_dependent_pbe0_with_vibrations": 3.76}, "cations": {"Sc": {"anions_around": 5.143, "median_bond_angstrom": 2.115}, "Tm": {"anions_around": 6.0, "median_bond_angstrom": 2.272}}, "largest_force_left_ev_angstrom": 0.026, "structure_from_learned_potential": {"lattice_angstrom": [[11.424, 0.0, 0.0], [0.0, 11.424, 0.0], [0.0, 0.0, 11.424]], "sites_fractional": [["Tm", 0.6963, 0.3266, 0.1053], ["Tm", 0.0669, 0.1549, 0.7843], ["Sc", 0.1059, 0.5945, 0.964], ["Tm", 0.4114, 0.4349, 0.4531], ["N", 0.0322, 0.4475, 0.0366], ["Tm", 0.958, 0.9031, 0.5928], ["Tm", 0.5707, 0.2565, 0.8226], ["Tm", 0.6502, 0.469, 0.6195], ["N", 0.2345, 0.4884, 0.7899], ["O", 0.7247, 0.2066, 0.7135], ["O", 0.3323, 0.7157, 0.672], ["Tm", 0.0899, 0.7776, 0.1824], ["N", 0.3911, 0.9034, 0.8572], ["Tm", 0.7983, 0.8026, 0.099], ["N", 0.5703, 0.4446, 0.7964], ["O", 0.9923, 0.5705, 0.7936], ["O", 0.4014, 0.0764, 0.084], ["O", 0.9001, 0.955, 0.962], ["O", 0.4083, 0.2639, 0.9269], ["Tm", 0.6828, 0.2458, 0.3727], ["Tm", 0.3265, 0.0885, 0.9062], ["Sc", 0.912, 0.5404, 0.6332], ["N", 0.7621, 0.6543, 0.2088], ["N", 0.7107, 0.7045, 0.9502], ["O", 0.796, 0.8924, 0.4548], ["Tm", 0.5058, 0.9639, 0.7095], ["Tm", 0.4242, 0.281, 0.1108], ["Tm", 0.6348, 0.5388, 0.2944], ["O", 0.0468, 0.9921, 0.4456], ["Sc", 0.2298, 0.0702, 0.1544], ["Sc", 0.8799, 0.5342, 0.1426], ["N", 0.451, 0.6513, 0.9476], ["N", 0.2492, 0.6776, 0.1088], ["N", 0.1434, 0.9281, 0.0776], ["N", 0.979, 0.7144, 0.0195], ["O", 0.9265, 0.0733, 0.6832], ["Sc", 0.3117, 0.7702, 0.9668], ["O", 0.1243, 0.8237, 0.618], ["O", 0.9187, 0.7037, 0.5521], ["Tm", 0.9219, 0.3957, 0.3881], ["Sc", 0.6248, 0.5419, 0.9493], ["O", 0.4493, 0.1363, 0.7379], ["O", 0.2367, 0.237, 0.7648], ["O", 0.2621, 0.5192, 0.5347], ["Sc", 0.608, 0.912, 0.4269], ["Sc", 0.3969, 0.5504, 0.1022], ["O", 0.8241, 0.4055, 0.5557], ["Tm", 0.9679, 0.0984, 0.0655], ["O", 0.1299, 0.1897, 0.5785], ["N", 0.3428, 0.2533, 0.4813], ["Sc", 0.0597, 0.8761, 0.9343], ["O", 0.8043, 0.0922, 0.1768], ["O", 0.1526, 0.9938, 0.8183], ["O", 0.9903, 0.3283, 0.718], ["O", 0.4553, 0.8383, 0.3663], ["Tm", 0.8574, 0.7147, 0.3643], ["Tm", 0.2084, 0.9038, 0.4565], ["O", 0.8659, 0.203, 0.4353], ["Tm", 0.1572, 0.188, 0.3926], ["O", 0.0505, 0.501, 0.5381], ["N", 0.196, 0.745, 0.3555], ["Tm", 0.4144, 0.5606, 0.7704], ["Tm", 0.9027, 0.0289, 0.3324], ["Tm", 0.86, 0.7025, 0.8498], ["O", 0.6979, 0.6371, 0.4534], ["Tm", 0.1655, 0.3733, 0.6339], ["Sc", 0.3485, 0.7346, 0.2658], ["N", 0.7851, 0.3965, 0.2587], ["Tm", 0.4406, 0.7156, 0.5184], ["O", 0.2686, 0.0327, 0.3339], ["O", 0.4892, 0.5518, 0.5883], ["O", 0.6593, 0.1864, 0.9737], ["Tm", 0.6199, 0.0693, 0.1107], ["O", 0.6374, 0.9602, 0.836], ["Sc", 0.8649, 0.2328, 0.6172], ["Sc", 0.3122, 0.1525, 0.623], ["O", 0.9785, 0.5748, 0.3026], ["Sc", 0.2533, 0.3469, 0.9052], ["N", 0.167, 0.1914, 0.0046], ["Tm", 0.137, 0.3285, 0.147], ["O", 0.8445, 0.8504, 0.7357], ["N", 0.5524, 0.4496, 0.0993], ["O", 0.289, 0.4163, 0.0719], ["Tm", 0.9281, 0.3855, 0.894], ["O", 0.7604, 0.6003, 0.7084], ["O", 0.9195, 0.1942, 0.9113], ["Tm", 0.7343, 0.7535, 0.604], ["O", 0.6265, 0.8868, 0.1053], ["O", 0.2893, 0.2347, 0.2355], ["O", 0.9235, 0.8562, 0.2459], ["N", 0.4202, 0.5734, 0.308], ["Tm", 0.1606, 0.6367, 0.6767], ["O", 0.5944, 0.3902, 0.4456], ["N", 0.5664, 0.2147, 0.2252], ["Sc", 0.2548, 0.8744, 0.7338], ["O", 0.5869, 0.0823, 0.4343], ["O", 0.7856, 0.4506, 0.9919], ["Tm", 0.5677, 0.8212, 0.943], ["O", 0.0533, 0.1399, 0.2323], ["O", 0.1729, 0.7459, 0.8532], ["N", 0.5691, 0.838, 0.5815], ["Tm", 0.1522, 0.5577, 0.3841], ["O", 0.104, 0.3668, 0.337], ["Tm", 0.7979, 0.0478, 0.8248], ["Tm", 0.4248, 0.1394, 0.3504], ["O", 0.3262, 0.9736, 0.5993]]}, "structure_after_r2scan": {"lattice_angstrom": [[11.626, -0.27, 0.029], [-0.27, 11.311, 0.215], [0.029, 0.215, 11.371]], "sites_fractional": [["Tm", 0.6946, 0.3312, 0.1113], ["Tm", 0.0706, 0.1568, 0.7907], ["Sc", 0.1043, 0.5861, 0.958], ["Tm", 0.4122, 0.4284, 0.4442], ["N", 0.0255, 0.4424, 0.0411], ["Tm", 0.9587, 0.9082, 0.5965], ["Tm", 0.5707, 0.2563, 0.8254], ["Tm", 0.6493, 0.4764, 0.6112], ["N", 0.228, 0.4938, 0.7974], ["O", 0.7285, 0.2086, 0.7188], ["O", 0.3268, 0.7169, 0.6624], ["Tm", 0.0914, 0.7698, 0.1862], ["N", 0.3928, 0.9043, 0.8496], ["Tm", 0.7942, 0.8198, 0.1006], ["N", 0.5667, 0.4464, 0.792], ["O", 0.9898, 0.5685, 0.7993], ["O", 0.393, 0.0715, 0.0865], ["O", 0.9057, 0.9376, 0.9533], ["O", 0.41, 0.2637, 0.9318], ["Tm", 0.6741, 0.2446, 0.3922], ["Tm", 0.3286, 0.0861, 0.9024], ["Sc", 0.9113, 0.5424, 0.6357], ["N", 0.7695, 0.6596, 0.2112], ["N", 0.7119, 0.7073, 0.9499], ["O", 0.7963, 0.896, 0.4556], ["Tm", 0.5151, 0.9855, 0.6779], ["Tm", 0.4263, 0.2757, 0.1177], ["Tm", 0.6392, 0.5412, 0.2949], ["O", 0.0468, 0.999, 0.4472], ["Sc", 0.2272, 0.0703, 0.152], ["Sc", 0.8852, 0.5518, 0.1323], ["N", 0.4547, 0.645, 0.9386], ["N", 0.2616, 0.6871, 0.1112], ["N", 0.1269, 0.9351, 0.0788], ["N", 0.983, 0.7026, 0.026], ["O", 0.9297, 0.077, 0.6846], ["Sc", 0.3208, 0.7597, 0.954], ["O", 0.1199, 0.83, 0.6256], ["O", 0.9172, 0.7116, 0.5581], ["Tm", 0.919, 0.3929, 0.3829], ["Sc", 0.6222, 0.5423, 0.9452], ["O", 0.4439, 0.1446, 0.7367], ["O", 0.2398, 0.2453, 0.7656], ["O", 0.2691, 0.5014, 0.5272], ["Sc", 0.6135, 0.9184, 0.4286], ["Sc", 0.4022, 0.5521, 0.1078], ["O", 0.8265, 0.4081, 0.5516], ["Tm", 0.9751, 0.0814, 0.0643], ["O", 0.1327, 0.1963, 0.5822], ["N", 0.3468, 0.2398, 0.4711], ["Sc", 0.0665, 0.8695, 0.9337], ["O", 0.8004, 0.0464, 0.1672], ["O", 0.1617, 0.9968, 0.8145], ["O", 0.9884, 0.3299, 0.7199], ["O", 0.4601, 0.8711, 0.3543], ["Tm", 0.8633, 0.7142, 0.3674], ["Tm", 0.2011, 0.9007, 0.4587], ["O", 0.8577, 0.2002, 0.4368], ["Tm", 0.1579, 0.1853, 0.3938], ["O", 0.0584, 0.5222, 0.5491], ["N", 0.2117, 0.7433, 0.3597], ["Tm", 0.4125, 0.5596, 0.7623], ["Tm", 0.9031, 0.0292, 0.3319], ["Tm", 0.8606, 0.7027, 0.8526], ["O", 0.7061, 0.6278, 0.4615], ["Tm", 0.1626, 0.3794, 0.6393], ["Sc", 0.3564, 0.7498, 0.2574], ["N", 0.7765, 0.3967, 0.268], ["Tm", 0.4307, 0.7131, 0.5063], ["O", 0.2542, 0.0269, 0.3274], ["O", 0.488, 0.5541, 0.5807], ["O", 0.6466, 0.1925, 0.9869], ["Tm", 0.6121, 0.0598, 0.1161], ["O", 0.6332, 0.9715, 0.8159], ["Sc", 0.8658, 0.235, 0.6201], ["Sc", 0.3072, 0.158, 0.6237], ["O", 0.9853, 0.5834, 0.2989], ["Sc", 0.2595, 0.3446, 0.91], ["N", 0.1613, 0.1927, 0.9991], ["Tm", 0.1347, 0.3246, 0.1478], ["O", 0.8361, 0.8546, 0.7347], ["N", 0.553, 0.4504, 0.1084], ["O", 0.2928, 0.416, 0.0751], ["Tm", 0.9226, 0.379, 0.8975], ["O", 0.7653, 0.5968, 0.7131], ["O", 0.9173, 0.1835, 0.914], ["Tm", 0.7322, 0.7534, 0.6053], ["O", 0.6167, 0.8784, 0.0902], ["O", 0.2839, 0.2318, 0.2337], ["O", 0.9355, 0.8565, 0.2513], ["N", 0.4289, 0.5893, 0.306], ["Tm", 0.1527, 0.6436, 0.6818], ["O", 0.591, 0.3915, 0.4492], ["N", 0.5655, 0.1949, 0.243], ["Sc", 0.2622, 0.8789, 0.7299], ["O", 0.5765, 0.0776, 0.4811], ["O", 0.7845, 0.456, 0.9894], ["Tm", 0.5716, 0.8217, 0.9236], ["O", 0.0432, 0.1455, 0.2312], ["O", 0.1743, 0.746, 0.8528], ["N", 0.5665, 0.8305, 0.5754], ["Tm", 0.1567, 0.5549, 0.3867], ["O", 0.1026, 0.3664, 0.3393], ["Tm", 0.8032, 0.0382, 0.8218], ["Tm", 0.4231, 0.1067, 0.3632], ["O", 0.3284, 0.9807, 0.5863]]}, "run_times": ["r²SCAN and HSE06 on the channel's crystal in our DFT code (4 atoms): 11 s on 16 vCPUs (Intel Xeon).", "melt, quench and vibrations of the glass with PET-MAD, 6 runs (106 atoms): 670 to 1,798 s each on 4 vCPUs (AMD EPYC, Intel Xeon).", "r²SCAN relaxation of the glass in our DFT code, 6 runs (106 atoms): 240 to 639 s each on 16 vCPUs (Intel Xeon).", "levels of the glass in our DFT code, once with HSE06 and twice with dielectric-dependent PBE0, 6 runs (106 atoms): 385 to 1,136 s each on 16 vCPUs (Intel Xeon).", "melt and quench of the insulator on the channel with PET-MAD, 10 runs (284 atoms): 977 to 1,979 s each on 16 vCPUs (AMD EPYC, Intel Xeon).", "r²SCAN relaxation of the stack in our DFT code, 10 runs (374 atoms): 636 to 2,312 s each on 16 vCPUs (Intel Xeon)."]}